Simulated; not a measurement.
{"formula": "InP", "space_group": "F-43m", "property": "a dopant's or impurity's charge states, levels and formation energy", "of": {"defect": "Ba on In's site"}, "series": ["Guests on In's site in InP (F-43m)", "Ba on In's site in different crystals"], "results": {"r²SCAN+rVV10": {"method": {"name": "r²SCAN+rVV10 supercell at one k-point, searched from several starting structures in PBEsol, corrected for its size, and set against HSE06's band edges, with the energies of the states that are stable or nearly so from a larger supercell of 128 atoms at four k-points", "program": "VASP 6.6.1 for the supercells and the alignment of the band edges, and our DFT code for the host's permittivities, gap in HSE06 and competing phases, with our own scripts for the search, the relaxations and the size correction", "known_error": "As it's run here, 23 levels of single acceptors were 0.20 eV from measured ones on average, or 48% of their mean depth, and mostly too deep. It gave no value for 1 more, which may be the harder ones. The tests of the method as it's run here weren't blind: the calculation, and our rules for which values count, were refined after results on those cases had been seen, though nothing was fitted to them. With earlier builds and no larger supercell, a blind test missed our pass mark on 15 acceptors, whose depths were 0.20 eV from measured ones on average (75% of the mean depth), and mostly too large. Formation energies were checked only for 8 interstitial 3d metals in Si, and were 0.43 eV (16%) from measured ones on average, and mostly too low.", "formation_energies": "They are VASP's, all lowered by 0.01 eV, which is our DFT code's difference from it on single points at a charge of 0, each with its own elements. That is because VASP's PAW files here are lighter."}, "values": {"host_band_gap_in_HSE06_eV": 1.42, "stable_charges": [1, 0, -1], "transition_levels": [{"charges": "+1/0", "above_valence_band_eV": 0.45, "below_conduction_band_eV": 0.97}, {"charges": "0/-1", "above_valence_band_eV": 0.72, "below_conduction_band_eV": 0.7}], "formation_energy_with_fermi_level_at_valence_band_top_eV": {"+1": 2.51, "0": 2.96, "-1": 3.68}, "formation_energy_with_fermi_level_in_mid_gap_eV": 2.96, "growth_for_these_energies": {"favours_the_defect": "most", "chemical_potentials_from_elements_at_0_K_eV": {"Ba": -2.44, "In": -0.39}, "in_equilibrium_with": ["solid Ba₂In₅P₅ from the Materials Project", "solid BaP₃ from the Materials Project"]}, "unpaired_electrons": {"+1": 0, "0": 1, "-1": 0}, "capture_of_a_carrier": {"check_of_the_relaxation_energy": {"method": "r²SCAN+rVV10 in VASP, on its own structures, corrected for each cell's size", "in_the_first_supercell_at_one_k_point_eV": 0.35, "in_128_atoms_with_four_k_points_eV": 0.2, "note": "If the defect's level is nearly degenerate, those four can hide a real Jahn–Teller distortion, and that cell's value may itself be too low."}, "doubt": "In r²SCAN+rVV10 a larger supercell with four k-points makes the relaxation energy 43% lower. If the defect's level is nearly degenerate, those four can hide a real Jahn–Teller distortion, and that cell's value may itself be too low. Neither cell's value is known to be right. This capture's own is the first cell's, so it and the distance, Huang–Rhys factor, barrier and emission that go with it can't be trusted. The zero-phonon line doesn't depend on it.", "charge_before": -1, "captures": "hole", "zero_phonon_line_eV": 0.72, "relaxation_energy_eV": 0.35, "mean_phonon_energy_meV": 17, "huang_rhys_factor": null, "classical_barrier_to_nonradiative_capture_eV": null, "emission_peak_if_radiative_eV": null, "emission_width_at_300_K_eV": null}}, "bader_charges": {"method": "Bader's partition of r²SCAN+rVV10's density in our DFT code, on VASP's structures and spins, in units of e. They are usually much smaller than formal charges.", "by_the_cell's_charge": {"+1": {"guest": 1.36, "atom_that_it_replaces": 0.97, "nearest_neighbours": [{"element": "In", "count": 2, "mean_charge": 0.9, "in_the_perfect_crystal": 0.97}, {"element": "P", "count": 6, "mean_charge": -0.96, "in_the_perfect_crystal": -0.97}]}, "0": {"guest": 1.31, "atom_that_it_replaces": 0.97, "nearest_neighbours": [{"element": "P", "count": 4, "mean_charge": -1.01, "in_the_perfect_crystal": -0.97}]}, "−1": {"guest": 1.3, "atom_that_it_replaces": 0.97, "nearest_neighbours": [{"element": "P", "count": 4, "mean_charge": -1.08, "in_the_perfect_crystal": -0.97}]}}}, "second_code": {"method": "Our DFT code repeated the stable states in r²SCAN+rVV10 as single points on VASP's structures and spins, with its own PAW files and its own energies of the elements. It then searched each for a lower electronic state, with the spin free and the atoms held. The structures, the band edges, any change in a larger supercell and any hydrogen-like estimate are taken from the first calculation, so those aren't checked.", "levels_above_valence_band": {"(+1/0)": {"VASP_eV": 0.45, "dft_eV": 0.47, "difference_as_percent_of_the_gap": 1.8}, "(0/−1)": {"VASP_eV": 0.72, "dft_eV": 0.71, "difference_as_percent_of_the_gap": -0.8}}, "formation_energy_from_the_elements_in_mid_gap": {"VASP_eV": 0.92, "dft_eV": 0.91, "difference_as_percent": -1.3}, "search_by_charge": {"+1": "It found no state more than 0.05 eV lower.", "0": "It found no state more than 0.05 eV lower.", "−1": "It found no state more than 0.05 eV lower."}}, "g0w0": {"method": "Our DFT code ran G₀W₀ from r²SCAN, without spin–orbit coupling, on the host's own cell, with a k-mesh of 4×4×4, and on the defect's closed shells, with the supercell's 54 sites and one k-point. A closed shell's quasiparticle gives the level with the atoms held, and our own code corrects that for the cell's size, taking its charge as a point. VASP's energy of the relaxation that follows is added where an electron leaves, and subtracted where one arrives. A level that takes several electrons at once is the mean of its steps. These levels weren't converged in the cell's size or checked against measurements, and a d or f level can depend strongly on the functional from which G₀W₀ starts.", "host's_gap_eV": 1.41, "levels": {"(+1/0)": {"r²SCAN+rVV10's_level_as_percent_of_HSE06's_gap": 32, "G₀W₀'s_level_above_its_valence_band_eV": 0.54, "as_percent_of_its_gap": 39, "steps": [{"from_charge": 1, "to_charge": 0, "G₀W₀'s_level_with_the_atoms_held_eV": 1.77, "r²SCAN+rVV10's_relaxation_energy_eV": 0.85, "change_in_a_larger_supercell_eV": -0.39}]}, "(0/−1)": {"r²SCAN+rVV10's_level_as_percent_of_HSE06's_gap": 51, "G₀W₀'s_level_above_its_valence_band_eV": 0.71, "as_percent_of_its_gap": 50, "steps": [{"from_charge": -1, "to_charge": 0, "G₀W₀'s_level_with_the_atoms_held_eV": 0.69, "r²SCAN+rVV10's_relaxation_energy_eV": 0.35, "change_in_a_larger_supercell_eV": -0.33}]}}}}, "HSE06": {"method": {"name": "HSE06 supercell at one k-point, with the atoms relaxed from where r²SCAN+rVV10 left them after a search in PBEsol, and corrected for its size, with r²SCAN+rVV10's changes of energy in a larger supercell of 128 atoms at four k-points", "program": "Our DFT code, after the semilocal runs in VASP 6.6.1, with our own scripts for the search, the relaxations and the size correction", "known_error": "As it's run here, 22 levels of single acceptors were 0.12 eV from measured ones on average, or 29% of their mean depth. It gave no value for 2 more, which may be the harder ones. The tests of the method as it's run here weren't blind: the calculation, and our rules for which values count, were refined after results on those cases had been seen, though nothing was fitted to them."}, "values": {"host_band_gap_eV": 1.42, "stable_charges": [1, 0, -1], "transition_levels": [{"charges": "+1/0", "above_valence_band_eV": 0.47, "below_conduction_band_eV": 0.94}, {"charges": "0/-1", "above_valence_band_eV": 0.59, "below_conduction_band_eV": 0.83}], "capture_of_a_carrier": {"check_of_the_relaxation_energy": {"method": "r²SCAN+rVV10 in VASP, on its own structures, corrected for each cell's size", "in_the_first_supercell_at_one_k_point_eV": 0.35, "in_128_atoms_with_four_k_points_eV": 0.27, "note": "If the defect's level is nearly degenerate, those four can hide a real Jahn–Teller distortion, and that cell's value may itself be too low."}, "charge_before": 0, "captures": "electron", "zero_phonon_line_eV": 0.83, "relaxation_energy_eV": 0.37, "mean_phonon_energy_meV": 22, "huang_rhys_factor": null, "classical_barrier_to_nonradiative_capture_eV": 0.14, "emission_peak_if_radiative_eV": 0.45, "emission_width_at_300_K_eV": 0.34}}}, "DD-RSH-CAM": {"method": {"name": "DD-RSH-CAM supercell at one k-point, with the atoms relaxed from where r²SCAN+rVV10 left them after a search in PBEsol, and corrected for its size, with r²SCAN+rVV10's changes of energy in a larger supercell of 128 atoms at four k-points", "program": "Our DFT code, after the semilocal runs in VASP 6.6.1, with our own scripts for the search, the relaxations and the size correction", "known_error": "As it's run here, 20 levels of single acceptors were 0.53 eV from measured ones on average, or 122% of their mean depth, and mostly too deep. We count that as a miss. It gave no value for 4 more, which may be the harder ones. The tests of the method as it's run here weren't blind: the calculation, and our rules for which values count, were refined after results on those cases had been seen, though nothing was fitted to them."}, "values": {"host_band_gap_eV": 1.45, "stable_charges": [1, 0, -1], "transition_levels": [{"charges": "+1/0", "above_valence_band_eV": 0.58, "below_conduction_band_eV": 0.87}, {"charges": "0/-1", "above_valence_band_eV": 0.7, "below_conduction_band_eV": 0.76}], "capture_of_a_carrier": {"check_of_the_relaxation_energy": {"method": "r²SCAN+rVV10 in VASP, on its own structures, corrected for each cell's size", "in_the_first_supercell_at_one_k_point_eV": 0.35, "in_128_atoms_with_four_k_points_eV": 0.27, "note": "If the defect's level is nearly degenerate, those four can hide a real Jahn–Teller distortion, and that cell's value may itself be too low."}, "charge_before": 0, "captures": "electron", "zero_phonon_line_eV": 0.76, "relaxation_energy_eV": 0.37, "mean_phonon_energy_meV": 22, "huang_rhys_factor": 16.7, "classical_barrier_to_nonradiative_capture_eV": 0.1, "emission_peak_if_radiative_eV": 0.39, "emission_width_at_300_K_eV": 0.33}}}}, "formation_energy_from_the_elements_in_mid_gap": {"about": "The guest comes from its element at 0 K, and any atom that it replaces returns to its own, so no compound limits their chemical potentials. The Fermi level is in the middle of HSE06's gap, and each method has its own lowest charge there. The elements have r²SCAN's structures and magnetic orders in each method, but for weak moments and moves worth under 0.05 eV, and any change that r²SCAN found in a larger supercell is added in each. Unless it's noted otherwise, the r²SCAN and rev-vdW-DF2 values are VASP's, shifted by our DFT code's difference from it on single points in r²SCAN. The HSE06 value comes from the same code and supercells as its levels, with no dispersion forces. The rev-vdW-DF2 value comes from single points in VASP on r²SCAN's structures and spins, at each charge within 0.5 eV of the lowest in r²SCAN. HSE06's and rev-vdW-DF2's formation energies haven't been checked against measurements. The charge in mid-gap is 0 in r²SCAN+rVV10, −1 in HSE06, −1 in rev-vdW-DF2.", "r²SCAN+rVV10": {"program": "VASP, shifted towards our DFT code", "charge": 0, "energy_eV": 0.91}, "HSE06": {"program": "our DFT code", "charge": -1, "energy_eV": 1.14, "by_charge_with_fermi_level_at_valence_band_top_eV": {"+1": 0.78, "0": 1.25, "−1": 1.84}}, "rev-vdW-DF2": {"program": "VASP, shifted towards our DFT code", "charge": -1, "energy_eV": 0.65}, "agreement": {"on_the_sign": "they agree", "spread_eV": 0.49, "spread_as_percent_of_the_mean_size": 54}}, "explaining_quantities": {"about": "These are for the first supercell, and the charges that came out stable, except those whose energy is only an estimate. Each functional relaxes from the last one's structure, and stops once it's predicted to gain under 8 meV more (16 in r²SCAN, after its first step), so distances may be a few hundredths of an Å off its own minimum, or still the last one's. One k-point can split bonds that should be equal, by as much as 6% for a soft centre in a narrow gap, and so a splitting of that size doesn't show a real distortion. A guest's move off its site may be false too. Orbitals are Kohn–Sham ones at the supercell's one k-point, which misses the band edges, and count from that functional's own valence-band top with no correction for the cell's charge, so they aren't transition levels. The nearest atoms needn't all be bonded.", "host_band_edges_on_r²SCAN+rVV10's_structure_with_the_mean_potentials_aligned": {"r²SCAN+rVV10": {"valence_band_top_eV": 0.0, "conduction_band_bottom_eV": 1.06}, "HSE06": {"valence_band_top_eV": -0.24, "conduction_band_bottom_eV": 1.18}}, "host_static_permittivity_in_r²SCAN_principal_values": [12.5, 12.5, 12.5], "r²SCAN+rVV10": {"moments_and_shares": "within VASP's atomic spheres", "nearest_atoms_of_the_replaced_atom_Å": {"P": [2.54, 2.55, 2.55, 2.55]}, "by_charge": {"+1": {"nearest_atoms_Å": {"P": [2.98, 3.11, 3.12, 3.12, 3.53, 3.53], "In": [3.57, 3.57, 3.71, 3.71]}, "guest_off_its_site_Å": 1.27, "largest_move_of_a_host_atom_Å": 1.35, "the_cell's_moment_μB": 0, "highest_filled_orbital": {"eV": -0.19, "percent_on_the_guest": 0}, "lowest_empty_orbital": {"eV": 1.47, "percent_on_the_guest": 5}}, "0": {"nearest_atoms_Å": {"P": [2.9, 2.92, 3.04, 3.05]}, "guest_off_its_site_Å": 1.06, "largest_move_of_a_host_atom_Å": 0.96, "the_cell's_moment_μB": 1, "moment_on_the_guest_μB": 0.04, "highest_filled_orbital": {"eV": 0.27, "percent_on_the_guest": 7}, "lowest_empty_orbital": {"eV": 0.94, "percent_on_the_guest": 9}}, "-1": {"nearest_atoms_Å": {"P": [2.91, 2.97, 3.01, 3.02]}, "largest_move_of_a_host_atom_Å": 1.31, "the_cell's_moment_μB": 0, "highest_filled_orbital": {"eV": 0.46, "percent_on_the_guest": 7}, "lowest_empty_orbital": {"eV": 2.12, "percent_on_the_guest": 1}}}}, "HSE06": {"moments_and_shares": "Hirshfeld's and Voronoi's, in our DFT code", "nearest_atoms_of_the_replaced_atom_Å": {"P": [2.54, 2.55, 2.55, 2.55]}, "by_charge": {"+1": {"nearest_atoms_Å": {"P": [2.96, 3.09, 3.09, 3.11, 3.59, 3.59], "In": [3.59, 3.6]}, "guest_off_its_site_Å": 1.19, "largest_move_of_a_host_atom_Å": 1.33, "the_cell's_moment_μB": 0, "highest_filled_orbital": {"eV": -0.25, "percent_on_the_guest": 0}, "lowest_empty_orbital": {"eV": 1.9, "percent_on_the_guest": 6}}, "0": {"nearest_atoms_Å": {"P": [2.88, 2.92, 3.03, 3.04]}, "guest_off_its_site_Å": 1.02, "largest_move_of_a_host_atom_Å": 0.92, "the_cell's_moment_μB": 1, "moment_on_the_guest_μB": 0.09, "highest_filled_orbital": {"eV": 0.2, "percent_on_the_guest": 6}, "lowest_empty_orbital": {"eV": 1.26, "percent_on_the_guest": 8}}, "-1": {"nearest_atoms_Å": {"P": [2.9, 2.95, 2.98, 2.99]}, "guest_off_its_site_Å": 0.84, "largest_move_of_a_host_atom_Å": 1.2, "the_cell's_moment_μB": 0, "highest_filled_orbital": {"eV": 0.4, "percent_on_the_guest": 7}, "lowest_empty_orbital": {"eV": 2.56, "percent_on_the_guest": 1}}}}, "DD-RSH-CAM": {"moments_and_shares": "Hirshfeld's and Voronoi's, in our DFT code", "nearest_atoms_of_the_replaced_atom_Å": {"P": [2.54, 2.55, 2.55, 2.55]}, "by_charge": {"+1": {"nearest_atoms_Å": {"P": [2.95, 3.08, 3.08, 3.1, 3.55, 3.55], "In": [3.58, 3.58]}, "guest_off_its_site_Å": 1.23, "largest_move_of_a_host_atom_Å": 1.33, "the_cell's_moment_μB": 0, "highest_filled_orbital": {"eV": -0.24, "percent_on_the_guest": 0}, "lowest_empty_orbital": {"eV": 2.0, "percent_on_the_guest": 6}}, "0": {"nearest_atoms_Å": {"P": [2.88, 2.91, 3.01, 3.02]}, "guest_off_its_site_Å": 1.04, "largest_move_of_a_host_atom_Å": 0.93, "the_cell's_moment_μB": 1, "moment_on_the_guest_μB": 0.09, "highest_filled_orbital": {"eV": 0.23, "percent_on_the_guest": 6}, "lowest_empty_orbital": {"eV": 1.42, "percent_on_the_guest": 8}}, "-1": {"nearest_atoms_Å": {"P": [2.88, 2.94, 2.98, 3.01]}, "largest_move_of_a_host_atom_Å": 1.29, "the_cell's_moment_μB": 0, "highest_filled_orbital": {"eV": 0.42, "percent_on_the_guest": 6}, "lowest_empty_orbital": {"eV": 2.65, "percent_on_the_guest": 1}}}}}, "structure": {"host": {"relaxed_in": "r²SCAN+rVV10", "relaxed_by": "our DFT code", "cell": {"a": 5.886}, "sites": [["In", "4a", 0, 0, 0], ["P", "4c", 0.25, 0.25, 0.25]], "starting_structure": "a measured one from the Crystallography Open Database"}, "defect_in_r²SCAN+rVV10": {"supercell_vectors_Å": [[-8.829, 0.0, 8.829], [0.0, 8.829, 8.829], [-8.829, 8.829, 0.0]], "the_16_nearest_atoms_from_the_guest_by_charge_Å": {"+1": [["P", 2.09, -0.25, -2.1], ["P", -2.16, -0.57, 2.16], ["P", 1.49, 2.52, 1.09], ["P", -1.11, 2.51, -1.5], ["P", -1.22, -2.92, -1.57], ["P", 1.56, -2.93, 1.21], ["In", 0.08, -1.83, 3.06], ["In", -3.08, -1.82, -0.09], ["In", 3.29, -1.67, -0.34], ["In", 0.33, -1.66, -3.3], ["In", 3.09, 1.28, 2.63], ["In", -2.65, 1.27, -3.1], ["In", -2.77, 1.84, 2.75], ["P", 1.65, -0.21, 4.2], ["P", -4.23, -0.21, -1.67], ["In", 0.19, -4.58, -0.2]], "0": [["P", 1.97, -0.69, -2.01], ["P", -1.98, -0.88, 1.95], ["P", 1.41, 2.39, 1.24], ["P", -1.27, 2.37, -1.44], ["In", 0.03, -2.02, 3.05], ["In", -3.09, -2.0, -0.08], ["In", 3.19, -1.95, -0.17], ["In", 0.13, -1.94, -3.22], ["P", 1.51, -3.24, 1.32], ["P", -1.36, -3.24, -1.55], ["In", 2.97, 1.12, 2.77], ["In", -2.81, 1.11, -3.0], ["In", -2.92, 1.24, 2.88], ["P", 1.53, -0.4, 4.3], ["In", 3.12, 1.18, -3.16], ["P", -4.35, -0.4, -1.58]], "-1": [["P", 1.9, -0.77, -2.06], ["P", 1.67, 2.25, 1.01], ["P", -1.94, -1.43, 1.8], ["P", -1.13, 2.18, -1.76], ["In", 0.26, -2.31, 2.71], ["In", -2.82, -2.27, -0.42], ["In", -2.7, 0.85, 2.56], ["In", 3.29, -2.14, -0.5], ["In", 0.34, -2.14, -3.44], ["P", 1.75, -3.55, 1.02], ["In", 3.19, 0.88, 2.48], ["P", -1.16, -3.55, -1.9], ["In", -2.62, 0.87, -3.32], ["P", 1.73, -0.66, 3.96], ["In", 0.32, 3.76, 2.47], ["In", -2.6, 3.72, -0.46]]}}}, "notes": {"on all the methods": ["Charges from +1 to −1 were calculated, in a supercell of 54 atoms whose images lie 12.5 Å apart. There, at one mean-value k-point, away from Γ, VASP relaxed 49 defect structures with PBEsol, and then, with r²SCAN+rVV10, the best at each charge that the defect held. A relaxation stops, often at its first step in the second functional, once it is predicted to gain under 4 meV more in the first or 8 meV in the second (16 after its first step), and that gain is counted. One that runs out of steps may have up to 50 meV left. The size correction (after Kumagai and Oba) uses a static permittivity of 12.5. Of the structures in PBEsol, 36 began from random distortions, at charges of +1, 0 and −1. Where PBEsol left other forms near the best there, the lowest few were relaxed in r²SCAN+rVV10 too. Last, four in PBEsol began from the best structure of a nearby charge. That stage found no clearly lower state that is counted. Since the first supercell's size can decide between close structures, one more of them, at a charge of +1, was relaxed in r²SCAN+rVV10 in a larger one too. No clearly lower state came of that.", "This Ba has no valence electron left to give once the defect's charge is −1, so at +1 the further holes are on the host's atoms.", "At a charge of +1 the larger supercell changed the energy by far more than is usual, so the two cells may have relaxed to different structures, and the energies and levels there are less sure.", "Only the nearest neighbours are listed, so longer bonds may be left out.", "Every value leaves out spin–orbit coupling, which in r²SCAN+rVV10 narrows the host's gap by 0.03 eV (3%).", "The host was relaxed with its symmetry kept. On a coarser k-mesh that both codes took, VASP's gap with the supercell's PAW files differs from our DFT code's in HSE06 by −0.004 eV (−0.2%), and in DD-RSH-CAM by −0.016 eV (−1.1%).", "DD-RSH-CAM's share of exact exchange comes from the electronic permittivity in r²SCAN, and wasn't made self-consistent. Fitted to the screening in the random-phase approximation on r²SCAN's bands, its inverse range is 1.20 Å⁻¹.", "The search can still miss a lower structure. In 91 settled defects of a random sample, twelve further random starting structures at each charge that they held lowered the least energy at some Fermi level by over 0.1 eV in 11, in r²SCAN's first supercell. The median of those falls was 0.4 eV (17% of the gap), and the largest 1.9 eV. Counting unstable charges too, 27 of 424 states fell by over 0.1 eV. This record's values include no such further random structures.", "To scale any error here, 0.1 eV is 7.1% of this crystal's gap in HSE06. The tests and other runs of ours that the methods' notes cite mostly used earlier builds of the programs."], "on r²SCAN+rVV10": ["Aligned by the mean electrostatic potential, HSE06's valence-band top lies 0.24 eV below r²SCAN+rVV10's, and its conduction-band bottom 0.12 eV above r²SCAN+rVV10's, whose gap is 1.06 eV with the supercell's settings. Unless it is said below, a deep level stays put while those edges move, so its depth changes by that edge's shift.", "With r²SCAN+rVV10, VASP also relaxed the states that are stable or nearly so in a larger supercell, of 128 atoms whose images lie 16.6 Å apart, and corrected them likewise. That changed their energies by +0.67 eV at +1, +0.29 eV at 0 and −0.04 eV at −1. In that cell they and the perfect crystal were last relaxed with four k-points in place of one, which by itself changed their energies by up to 0.13 eV. The results include those changes, while the structures and the relaxation that follows a capture are the first cell's. Any other charge takes the change of the nearest one that was repeated. Counting from the valence-band top, the first cell alone gave (+1/0) at 0.83 eV; (0/−1) at 1.05 eV. A still larger cell might move (+1/0), (0/−1) and the formation energy by up to as much again, either way.", "At a charge of −1, it has 4 P at 2.91 to 3.02 Å, where In had 4 P at 2.55 Å, and lies 1.0 Å off the site, and one P atom has moved 1.3 Å away from the defect's site. At a charge of 0, with one unpaired electron and 63% of the atoms' spin on two P, it has 4 P at 2.90 to 3.05 Å, where In had 4 P at 2.55 Å, and lies 1.1 Å off the site, and one P atom has moved 1.0 Å away from the defect's site.", "At a charge of −1 the defect can capture a hole from the valence-band top, which frees 0.72 eV. The atoms then move, by 7.1 amu^½ Å in mass-weighted distance, and give 0.35 eV to phonons. Of that relaxation, 0.03 eV is the correction for the cell's size, mostly for the ions' polarisation beyond it. The motion and its forces are only those within the cell. By the forces that set off that motion, the phonons' mean energy is 17 meV. Any error in HSE06's gap passes into these energies. In our tests of an earlier version of this method in GaN, emission peaks were 0.15 to 0.9 eV too low, or 4 to 26% of its gap. In r²SCAN+rVV10 a larger supercell with four k-points makes the relaxation energy 43% lower. If the defect's level is nearly degenerate, those four can hide a real Jahn–Teller distortion, and that cell's value may itself be too low. Neither cell's value is known to be right. This capture's own is the first cell's, so it and the distance, Huang–Rhys factor, barrier and emission that go with it can't be trusted. The zero-phonon line doesn't depend on it.", "These further numbers aren't settled. At a charge of 0 the search for a trapped electron found one that is bound by 0.59 eV, but only 24% of it lies on its leading atom. The distortion that traps the electron costs 0.45 eV, so that its light would peak at 0.38 eV.", "The supercell's shape and volume were held, and the strain around this Ba reaches its images, so the formation energies may be too high or too low.", "The chemical potentials rest on energies at 0 K in r²SCAN+rVV10, by our DFT code, of the elements, the host and any competing phases, each relaxed within its symmetry and searched for lower magnetic states in small cells. Those phases were picked from lists of known and predicted crystals by earlier calculations and learned potentials' estimates, so one may have been missed. Unmeasured cells that seem to be only the host with a little of the guest weren't counted."], "on HSE06": ["Our DFT code then relaxed the perfect cell and three of the defect's structures in HSE06, on the same lattice but without dispersion forces. The perfect cell's atoms hardly moved. The valence-band top is the perfect cell's highest level, moved by HSE06's step from its k-point to the true top, and the gap of 1.4 eV is HSE06's by our DFT code.", "At each structure's end our DFT code searched for a lower electronic state, with the net spin free. The atoms were held in that search, so it can miss a state that is lower only once they have moved. For the states that count it found none more than 0.03 eV lower.", "With r²SCAN+rVV10, VASP also relaxed the states that are stable or nearly so in a larger supercell, of 128 atoms whose images lie 16.6 Å apart, and corrected them likewise. That changed their energies by +0.67 eV at +1, +0.29 eV at 0 and −0.04 eV at −1. In that cell they and the perfect crystal were last relaxed with four k-points in place of one, which by itself changed their energies by up to 0.13 eV. HSE06 wasn't run in that cell, and its energies at those charges are given the same changes. A still larger cell might move a level by up to as much again, either way. Any other charge takes the change of the nearest one that was repeated.", "As the Fermi level rises through the gap, the defect's charge goes from +1 to 0, then −1. (+1/0) lies 0.47 eV above the valence-band top and 0.94 eV below the conduction-band bottom. (0/−1) lies 0.59 eV above the valence-band top and 0.83 eV below the conduction-band bottom.", "Counting from the valence-band top, the study from r²SCAN+rVV10's energies, in the same gap, has (+1/0) at 0.45 eV; (0/−1) at 0.72 eV.", "At a charge of −1, it has 4 P at 2.90 to 2.99 Å, where In had 4 P at 2.55 Å, and lies 0.8 Å off the site, and one P atom has moved 1.2 Å away from the defect's site. At a charge of 0, with one unpaired electron and 60% of the atoms' spin on two P, it has 4 P at 2.88 to 3.04 Å, where In had 4 P at 2.55 Å, and lies 1.0 Å off the site, and one P atom has moved 0.9 Å away from the defect's site.", "The defect's own relaxation in HSE06 gained 0.03 eV at +1, 0.02 eV at 0 and 0.03 eV at −1.", "At a charge of 0 the defect can capture an electron from the conduction-band bottom, which frees 0.83 eV. The atoms then move, by 7.6 amu^½ Å in mass-weighted distance, and give 0.37 eV to phonons, so the emission peaks at 0.45 eV. Of that relaxation, 0.05 eV is the correction for the cell's size, mostly for the ions' polarisation beyond it. The motion and its forces are only those within the cell. By the forces that set off that motion, the phonons' mean energy is 22 meV. That makes the band 0.21 eV wide at half its height in the cold, and 0.34 eV at 300 K. The two states' parabolas cross 0.14 eV up, which is the classical barrier to capture without light. Any error in HSE06's gap passes into these energies. Stiff modes rule the phonons' mean energy, and far softer ones the atoms' motion, so that Huang–Rhys factor can't be trusted. This hybrid's light, as it's calculated here, wasn't checked against measurement.", "The charge 0 is stable by only 0.06 eV, which is within this method's error, so it may not be stable at all.", "The search can miss holes that are trapped on separate anions, and the hybrid was given a further start for them only where its notes say so, on one choice of atoms. So a state with several holes may lie lower than any here, by some tenths of an eV or more, which would move or add levels on the valence band's side."], "on DD-RSH-CAM": ["Our DFT code then relaxed the perfect cell and three of the defect's structures in DD-RSH-CAM, on the same lattice but without dispersion forces. The perfect cell's atoms hardly moved. The valence-band top is the perfect cell's highest level, moved by DD-RSH-CAM's step from its k-point to the true top, and the gap of 1.5 eV is DD-RSH-CAM's by our DFT code. DD-RSH-CAM's share of exact exchange falls from 100% at short range to 10% at long range, which is the inverse of the crystal's electronic permittivity, and is half way between at 0.4 Å.", "At each structure's end our DFT code searched for a lower electronic state, with the net spin free. The atoms were held in that search, so it can miss a state that is lower only once they have moved. For the states that count it found none more than 0.03 eV lower.", "With r²SCAN+rVV10, VASP also relaxed the states that are stable or nearly so in a larger supercell, of 128 atoms whose images lie 16.6 Å apart, and corrected them likewise. That changed their energies by +0.67 eV at +1, +0.29 eV at 0 and −0.04 eV at −1. In that cell they and the perfect crystal were last relaxed with four k-points in place of one, which by itself changed their energies by up to 0.13 eV. DD-RSH-CAM wasn't run in that cell, and its energies at those charges are given the same changes. A still larger cell might move a level by up to as much again, either way. Any other charge takes the change of the nearest one that was repeated.", "As the Fermi level rises through the gap, the defect's charge goes from +1 to 0, then −1. (+1/0) lies 0.58 eV above the valence-band top and 0.87 eV below the conduction-band bottom. (0/−1) lies 0.70 eV above the valence-band top and 0.76 eV below the conduction-band bottom.", "Counting from the valence-band top, the study from r²SCAN+rVV10's energies, in HSE06's gap of 1.4 eV, has (+1/0) at 0.45 eV; (0/−1) at 0.72 eV. That puts (+1/0) 0.97 eV and (0/−1) 0.70 eV below HSE06's conduction-band bottom.", "At a charge of −1, it has 4 P at 2.88 to 3.01 Å, where In had 4 P at 2.55 Å, and lies 0.9 Å off the site, and one P atom has moved 1.3 Å away from the defect's site. At a charge of 0, with one unpaired electron and 60% of the atoms' spin on two P, it has 4 P at 2.88 to 3.02 Å, where In had 4 P at 2.55 Å, and lies 1.0 Å off the site, and one P atom has moved 0.9 Å away from the defect's site. At a charge of +1, it has 6 P at 2.95 to 3.55 Å and 2 In at 3.58 Å, where In had 4 P at 2.55 Å, and lies 1.2 Å off the site, and one P atom has moved 1.3 Å away from the defect's site, and two P have formed a bond of 2.31 Å.", "The defect's own relaxation in DD-RSH-CAM gained 0.02 eV at +1, 0.01 eV at 0 and 0.01 eV at −1.", "At a charge of 0 the defect can capture an electron from the conduction-band bottom, which frees 0.76 eV. The atoms then move, by 7.3 amu^½ Å in mass-weighted distance, and give 0.37 eV to phonons, so the emission peaks at 0.39 eV. Of that relaxation, 0.04 eV is the correction for the cell's size, mostly for the ions' polarisation beyond it. The motion and its forces are only those within the cell. By the forces that set off that motion, the phonons' mean energy is 22 meV, and so the Huang–Rhys factor is 17. That makes the band 0.21 eV wide at half its height in the cold, and 0.33 eV at 300 K. The two states' parabolas cross 0.10 eV up, which is the classical barrier to capture without light. Any error in DD-RSH-CAM's gap passes into these energies. Stiff modes rule the phonons' mean energy, so the Huang–Rhys factor is a lower bound. This hybrid's light, as it's calculated here, wasn't checked against measurement.", "The charge 0 is stable by only 0.06 eV, which is within this method's error, so it may not be stable at all.", "The search can miss holes that are trapped on separate anions, and the hybrid was given a further start for them only where its notes say so, on one choice of atoms. So a state with several holes may lie lower than any here, by some tenths of an eV or more, which would move or add levels on the valence band's side."]}, "run_times": ["HSE06 single point, with a search for lower states, in our DFT code (54 atoms): 141 s on 8 vCPUs (AMD EPYC).", "HSE06 relaxation, with a search for lower states, in our DFT code (54 atoms): 51 s on 8 vCPUs (AMD EPYC).", "HSE06 band edges of the host in our DFT code (2 atoms): 5 s on 16 vCPUs (AMD EPYC).", "HSE06 relaxation, with a search for lower states, in our DFT code, 3 runs (54 atoms): 11 to 16 s each on one H200.", "DD-RSH-CAM single point, with a search for lower states, in our DFT code (54 atoms): 185 s on 8 vCPUs (AMD EPYC).", "DD-RSH-CAM relaxation, with a search for lower states, in our DFT code (54 atoms): 76 s on 8 vCPUs (AMD EPYC).", "DD-RSH-CAM band edges of the host in our DFT code (2 atoms): 6 s on 16 vCPUs (AMD EPYC).", "DD-RSH-CAM relaxation, with a search for lower states, in our DFT code, 3 runs (54 atoms): 16 to 23 s each on one H200.", "HSE06 single point, with a search for lower states, in our DFT code (54 atoms): 10 s on one H200.", "DD-RSH-CAM single point, with a search for lower states, in our DFT code (54 atoms): 15 s on one H200.", "HSE06 single point of a reference in our DFT code, 2 runs (1 atoms): 9 to 15 s each on 8 vCPUs (AMD EPYC).", "r²SCAN+rVV10 single point, with a search for lower states, in our DFT code, 4 runs (54 atoms): 35 to 52 s each on 8 vCPUs (AMD EPYC).", "r²SCAN+rVV10 single point of a reference in our DFT code, 2 runs (1 atoms): 3 s each on 8 vCPUs (AMD EPYC).", "G₀W₀ of the host in our DFT code (2 atoms): 5 s on 16 vCPUs (AMD EPYC).", "G₀W₀ of a doped supercell in our DFT code, 2 runs (54 atoms): 110 to 296 s each on 16 vCPUs (AMD EPYC)."]}